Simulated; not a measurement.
{"formula": "Ca3Pt2P4", "space_group": "C2/m", "property": "optical response and colour of a metal", "method": {"name": "r²SCAN", "program": "dft", "known_error": "In our tests on 21 metals, its reflectance near 633 nm missed the measured one by 4 percentage points in the median, but by 19 to 28 in copper, TiN and AuAl₂, and in an earlier test by 38 in VN."}, "notes": ["The spectrum is that of independent particles, without local fields or spin–orbit coupling. The free electrons' damping isn't calculated, but taken as 0.1 eV. The transitions between bands are smeared by 0.1 eV, and their lifetimes, which would smooth peaks and dips, are left out.", "A reflectance is a flat surface's at normal incidence, and the colour is that of its mirror reflection in daylight. They and ε are means over polarisations. The film is free-standing and has that mean ε, and the sunlight is AM1.5G. The sphere is far smaller than the wavelength, and a value for a range is a mean over photon energy. The dip is the lowest clear local minimum from 390 to 750 nm, and its place is only rough.", "The lowest plasmon is taken as the first energy at which ε₁ rises through zero with an ε₂ under 2, or under 5 if that zero is sharp. The strongest peak of energy loss can lie far higher. Over 8 eV ε₁ often grazes zero, so the plasmon can be many eV wide, and another zero could have counted. Its energy hasn't been tested against measurement."], "values": {"unscreened_plasma_energy_of_free_electrons_eV": 3.75, "least_unscreened_plasma_energy_over_polarisations_eV": 1.82, "polarisation_of_plasmon_and_onset": "in the direction in which the crystal conducts best", "lowest_plasmon_eV": 16.14, "interband_onset_eV": null, "reflectance_percent": {"450 nm": 39, "550 nm": 35, "633 nm": 32, "650 nm": 32}, "permittivity_at_633_nm": {"ε1": 8.0, "ε2": 8.5}, "dip_in_reflectance": {"wavelength_nm": 630, "reflectance_percent": 32}, "interband_ε2": {"0.5 eV": 16, "0.75 eV": 8.4, "1 eV": 9.4, "1.25 eV": 7.7, "1.5 eV": 7.6, "2 eV": 8.4, "3 eV": 11, "5 eV": 6.5}, "colour_CIELAB": {"L*": 66, "a*": -2, "b*": -4, "C*": 5}, "sunlight_absorbed_by_an_opaque_piece_percent": 58, "daylight_through_a_10_nm_film_percent": 37, "width_of_hyperbolic_range_eV": 0.77, "absorption_of_a_small_sphere_in_water_um2_per_um3": {"400 to 700 nm": 11, "700 to 1350 nm": 8.0}, "mean_interband_ε2_from_800_to_2500_nm": 8.8}, "structure": {"cell": {"a": 10.752, "b": 4.127, "c": 7.953, "beta": 98.03}, "sites": [["Ca", "2a", 0, 0, 0], ["Ca", "4i", 0.3329, 0, 0.3302], ["Pt", "4i", 0.391, 0, 0.7189], ["P", "4i", 0.0531, 0, 0.3886], ["P", "4i", 0.2753, 0, 0.9416]], "relaxed_in": "r²SCAN", "starting_structure": "a calculated one from the Alexandria database"}, "ground_state": {"method": "r²SCAN", "program": "dft", "energy_above_hull_meV_per_atom": 41, "magnetic_order": "none"}, "notes_on_the_results": {"notes": ["The free electrons' plasma energy is 3.75 eV (5.3 along b, 3.2 at 23° from a and 1.8 at 31° from c). The plasmon is given for light polarised in the direction in which the crystal conducts best. That polarisation's ε₁ first rises through zero at 1.78 eV, but with an ε₂ of 6.8 that is too damped to count as a plasmon. The lowest zero that is sharp, or has little loss, is the plasmon at 16.14 eV.", "Up to 8 eV, the mean ε₂ of the transitions between bands has a local peak of 12 at 2.6 eV. For light polarised in the direction in which the crystal conducts best, the ε₂ of the transitions between bands is already over 1 at 0.3 eV, the lowest energy that is looked at, so no onset is given. A clear window, in which it stays under 1 just above the plasmon, is looked for only where the plasmon lies under 5 eV.", "At 633 nm, by axis, ε is 3.1 + 7.0i along b, 5.2 + 3.9i at 42° from a and 16 + 15i at 34° from c. Depending on the polarisation, the reflectance runs from 21 to 45%, a contrast of 23 points by the unrounded values.", "Between 0.5 and 5 eV, a small sphere of it in water absorbs with its most prominent peak at 1.68 eV, where its cross-section for each volume is 13 μm² per μm³ and ε is −1.9 + 6.9i for the polarisation that absorbs most. By 5 eV that cross-section has risen further, to 66. The sphere's plasmon needs ε₁ near −3.5 and a small ε₂.", "From 0.62 eV to 1.39 eV the crystal is hyperbolic: ε₁ is negative for one polarisation and positive for another, and in both larger in size than ε₂. The loss matters least at 0.74 eV, where ε is −43 + 22i along b and 9.2 + 4.7i at 20° from c. Its lower end is set by the positive ε₁, and just beyond it ε is 5.7 + 5.8i at 21° from c. Its upper end is set by the negative ε₁, and just beyond it ε is −9.0 + 9.1i along b."]}, "run_times": {"this_property": ["r²SCAN single point with independent-particle optics (9 atoms, 384 k-points, 120 bands, k·p interpolation between the k-points): 2.2 min on 4 vCPUs (AMD EPYC)."]}}